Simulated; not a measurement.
{"formula": "Ta2NbIr3", "space_group": "Imma", "property": "plasma frequency and Fermi velocity", "method": {"name": "r²SCAN", "program": "The DFT code and BoltzTraP2 26.3.1", "known_error": "In our tests on 28 metals, its plasma frequencies missed the measured ones by 13% in the median and were mostly too high, most of all in the magnets Fe and FeSn, at 1.7 and 2.6 times the measured."}, "notes": ["BoltzTraP2 interpolated the bands from 1272 irreducible k-points. The sums over the Fermi surface are at 300 K, without spin–orbit coupling. The plasma frequency is Drude's, unscreened. All electrons are taken to have one mean free path λ, which isn't calculated. Correlations that make electrons heavier are left out."], "values": {"plasma_frequency_eV": 3.84, "rms_fermi_velocity_1e5_m_per_s": 3.68, "resistivity_times_mean_free_path_1e-16_ohm_m2": 14.5, "lowest_plasma_frequency_eV": 2.97, "highest_plasma_frequency_eV": 4.73, "resistivity_times_mean_free_path_along_best_axis_1e-16_ohm_m2": 9.2, "resistivity_times_mean_free_path_along_worst_axis_1e-16_ohm_m2": 24.0}, "structure": {"cell": {"a": 4.143, "b": 7.573, "c": 12.187}, "sites": [["Ta", "4e", 0, 0.25, 0.1547], ["Ta", "4e", 0, 0.25, 0.5212], ["Nb", "4e", 0, 0.25, 0.8243], ["Ir", "4a", 0, 0, 0], ["Ir", "8h", 0, 0.0236, 0.3338]], "relaxed_in": "r²SCAN", "starting_structure": "a calculated one from the Alexandria database"}, "ground_state": {"method": "r²SCAN", "program": "dft", "energy_above_hull_meV_per_atom": 0, "magnetic_order": "none"}, "notes_on_the_results": {"notes": ["The plasma frequency is 4.73 eV along a, 3.62 along c and 2.97 along b, with a root mean square of 3.84. On their own k-mesh, these sums have 0.66 states per eV and atom at the Fermi level.", "The resistivity times λ is 9.20 × 10⁻¹⁶ Ω m² along a, 17.9 along c and 24.0 along b, with a harmonic mean of 14.5."]}, "run_times": {"this_property": ["r²SCAN single point with band energies, 8 runs (12 atoms, 288 k-points): from 12 s (bands at 76 k-points) to 41 s (bands at 636 k-points) on 16 vCPUs (AMD EPYC), summing to 3.3 min.", "BoltzTraP2, band interpolation and Boltzmann transport, 4 runs (12 atoms, 9 bands): from 5 s (76 irreducible k-points) to 10 s (1,272 irreducible k-points) on 4 vCPUs (AMD EPYC), summing to 26 s.", "Together these used 54 vCPU-minutes."]}}